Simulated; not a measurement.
{"formula": "BaSc2Bi2S", "space_group": "P4/mmm", "property": "surface energy and work function", "of": {"face": "(1 0 0)", "termination": "half a plane of ScBi2, with BaScS at 2.45 Å beneath it as cut"}, "method": {"name": "r²SCAN+rVV10 on a slab", "program": "dft", "known_error": "In our r²SCAN tests, work functions were 0.2 eV too low on average and up to 0.7 (37 faces of 16 crystals), and five elements' mean surface energies within 21% of measurement; compounds' are untested."}, "notes": ["The surface stress is rough: in our test on one face of a metal, it went from 0.8 to 1.9 N/m with the mesh and the thickness.", "The cut leaves half of one plane on each side, and a face that ends in a whole plane can have very different values.", "The slab is bare and stoichiometric. A learned potential (PET-OMat) chose its cut and starting positions, from which r²SCAN+rVV10 relaxed it. A reconstruction may have been missed, and no other thickness was tried.", "The values leave out spin–orbit coupling."], "values": {"surface_energy_J_per_m2": 0.79, "work_function_eV": 4.04, "tensile_surface_stress_averaged_over_directions_N_per_m": 0.9, "outer_atoms_move_out_from_slab_middle_A": {"Sc": -0.16, "Bi": -0.32}}, "structure": {"cell": {"a": 4.905, "c": 7.188}, "sites": [["Ba", "1a", 0, 0, 0], ["Sc", "2e", 0, 0.5, 0.5], ["Bi", "2h", 0.5, 0.5, 0.233], ["S", "1b", 0, 0, 0.5]], "relaxed_in": "r²SCAN+rVV10", "starting_structure": "a calculated one from the Alexandria database", "slab": {"atoms": 36, "thickness_A": 14.7, "surface_cell": {"a": 4.91, "b": 14.38, "gamma": 90.0}}}, "ground_state": {"method": "r²SCAN+rVV10", "program": "dft", "energy_above_hull_meV_per_atom": 11, "magnetic_order": "none"}, "notes_on_the_results": {"notes": ["The cut breaks 11.3 Ba–Bi (3.85 Å), 5.7 Sc–Bi (3.11 Å), 5.7 Sc–Sc (3.47 Å), 2.8 Bi–Bi (3.35 Å) and 2.8 Sc–S (2.45 Å) bonds per nm², for the two new faces together.", "Another cut of this face gives 0.84 J/m²."]}, "run_times": {"this_property": ["The learned potential PET-OMat, first guess at the structure, which DFT may not use (6 atoms): 5 s on 4 vCPUs (AMD EPYC).", "The learned potential PET-OMat, screening and relaxations of candidate slabs, 3 runs (at most 112 atoms): from 59 s (1 face) to 2.7 min (12 faces) on 16 vCPUs (AMD EPYC), summing to 4.8 min.", "r²SCAN+rVV10 relaxation in a fixed cell, 5 runs (cell with vacuum): from 23 s (36 atoms, 24 k-points, 5 steps) to 3.3 min (48 atoms, 24 k-points, 7 steps) on 16 vCPUs, summing to 8.4 min.", "r²SCAN+rVV10 single point, 9 runs: from 8 s (6 atoms, 1,344 k-points) to 2.0 min (36 atoms, 48 k-points, cell with vacuum) on 16 vCPUs, summing to 8.1 min.", "Together these used 5.7 vCPU-hours.", "These runs were for 5 cuts of its faces together."]}}